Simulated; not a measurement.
{"formula": "Ba20Ru11IrO48", "space_group": "Pm", "property": "Mössbauer parameters", "of": {"nucleus": "99Ru"}, "method": {"name": "r²SCAN", "program": "dft", "known_error": "In our tests its isomer shifts missed 11 measured ones by 0.06 mm/s on average, of a range of 1.9."}, "notes": ["The parameters are for atoms at rest. Velocities are for the γ ray of 89.4 keV. The coupling is eQVzz, for the excited level's tabulated quadrupole moment Q of +231 mb (Stone, IAEA, INDC(NDS)-0833, 2021). A site's number counts its element's sites in the structure's order.", "The hyperfine field rests on the calculated magnetic order, leaves out its orbital and dipolar parts, which can be as large, and isn't given as a value. In our tests on two oxides, with parallel spins, it was 0.9 and 2.9 times the measured one.", "The isomer shift is against Ru metal, from the density at the nucleus by a straight line that is fitted to the measured shifts of 11 sites. Four of those are complex ions, which we calculated in salts of our own choice. We haven't compared this nucleus's calculated couplings with measured ones.", "Spin–orbit coupling is left out, which can move the gradients at and beside Ir. In our tests it moved some heavy elements' by next to nothing, and Bi's in Bi₂Se₃ by over half.", "The gradients are those of the magnetic state, whose order, uneven filling of the orbitals or slight distortion can give a site a gradient or an asymmetry that the structure's symmetry forbids.", "The gradient at Ru depends on how its open d shell is filled, which spin–orbit coupling, left out here, can change. In our tests on four salts of Fe with nearly degenerate d orbitals, the splittings were mostly 1.6 to 3 times too large.", "The remaining notes are on the crystal's structure and ground state.", "The magnetic orders were compared without spin–orbit coupling, which is strong on Ru, and can change which is lowest.", "r²SCAN can choose the wrong magnetic order, or give one to a crystal that really has none."], "caution": "The crystal's structure or ground state is in some doubt; see the notes after the results.", "structure": {"cell": {"a": 10.917, "b": 5.89, "c": 19.745, "beta": 90.06}, "sites": [["Ba", "1a", 0, 0, 0], ["Ba", "1a", 0.0127, 0, 0.6238], ["Ba", "1a", 0.1524, 0, 0.4306], ["Ba", "1a", 0.1716, 0, 0.8277], ["Ba", "1a", 0.3105, 0, 0.2241], ["Ba", "1a", 0.4992, 0, 0.0086], ["Ba", "1a", 0.5127, 0, 0.3849], ["Ba", "1a", 0.6526, 0, 0.5778], ["Ba", "1a", 0.6704, 0, 0.1805], ["Ba", "1a", 0.8101, 0, 0.7846], ["Ba", "1b", 0.0848, 0.5, 0.2844], ["Ba", "1b", 0.2223, 0.5, 0.6812], ["Ba", "1b", 0.2439, 0.5, 0.0786], ["Ba", "1b", 0.3816, 0.5, 0.8847], ["Ba", "1b", 0.3953, 0.5, 0.5096], ["Ba", "1b", 0.5844, 0.5, 0.724], ["Ba", "1b", 0.7219, 0.5, 0.3277], ["Ba", "1b", 0.7423, 0.5, 0.9307], ["Ba", "1b", 0.8816, 0.5, 0.1236], ["Ba", "1b", 0.8961, 0.5, 0.4994], ["Ru", "1a", 0.3184, 0, 0.5817], ["Ru", "1a", 0.4134, 0, 0.6971], ["Ru", "1a", 0.5035, 0, 0.8242], ["Ru", "1a", 0.8188, 0, 0.4268], ["Ru", "1a", 0.9133, 0, 0.3113], ["Ru", "1a", 1.0033, 0, 0.1843], ["Ru", "1b", 0.0762, 0.5, 0.9272], ["Ru", "1b", 0.3913, 0.5, 0.3249], ["Ru", "1b", 0.5743, 0.5, 0.0818], ["Ru", "1b", 0.8908, 0.5, 0.6845], ["Ru", "1b", 0.9812, 0.5, 0.8117], ["Ir", "1b", 0.4811, 0.5, 0.1962], ["O", "1a", 0.0887, 0, 0.2772], ["O", "1a", 0.2334, 0, 0.6742], ["O", "1a", 0.388, 0, 0.8944], ["O", "1a", 0.4151, 0, 0.5021], ["O", "1a", 0.5888, 0, 0.7313], ["O", "1a", 0.7334, 0, 0.3343], ["O", "1a", 0.8878, 0, 0.1139], ["O", "1a", 0.9158, 0, 0.5064], ["O", "1b", 0.1611, 0.5, 0.8345], ["O", "1b", 0.3073, 0.5, 0.2298], ["O", "1b", 0.4795, 0.5, 1.0018], ["O", "1b", 0.5057, 0.5, 0.3956], ["O", "1b", 0.6609, 0.5, 0.1746], ["O", "1b", 0.8057, 0.5, 0.7775], ["O", "1b", 0.979, 0.5, 0.0065], ["O", "1b", 1.0059, 0.5, 0.6141], ["O", "2c", 0.1005, 0.2336, 0.1494], ["O", "2c", 0.1803, 0.2709, 0.9595], ["O", "2c", 0.2143, 0.2294, 0.5495], ["O", "2c", 0.2927, 0.2667, 0.3587], ["O", "2c", 0.3896, 0.2241, 0.7707], ["O", "2c", 0.4401, 0.234, 0.6248], ["O", "2c", 0.4557, 0.2594, 0.1231], ["O", "2c", 0.5036, 0.2741, 0.2712], ["O", "2c", 0.6008, 0.2332, 0.8592], ["O", "2c", 0.6793, 0.2724, 0.0495], ["O", "2c", 0.7149, 0.2294, 0.4591], ["O", "2c", 0.7934, 0.2666, 0.6497], ["O", "2c", 0.8896, 0.2241, 0.2377], ["O", "2c", 0.9402, 0.2341, 0.3836], ["O", "2c", 0.9547, 0.2659, 0.8839], ["O", "2c", 1.0049, 0.276, 0.738]], "relaxed_in": "r²SCAN", "starting_structure": "a guess, made by putting other elements into another crystal's structure, and relaxing or resizing it with learned potentials"}, "values": {"sites": {"Ru1": {"isomer_shift_mm_per_s": 0.09, "quadrupole_coupling_mm_per_s": -0.13, "Vzz_1e21_V_per_m2": -1.71, "asymmetry": 0.09, "Vzz_axis": "at 68° to its shortest bond (to O)", "contact_hyperfine_field_T": null}, "Ru2": {"isomer_shift_mm_per_s": -0.21, "quadrupole_coupling_mm_per_s": 1.45, "Vzz_1e21_V_per_m2": 18.7, "asymmetry": 0.18, "Vzz_axis": "at 42° to its shortest bond (to O)", "contact_hyperfine_field_T": null}, "Ru3": {"isomer_shift_mm_per_s": 0.06, "quadrupole_coupling_mm_per_s": -0.19, "Vzz_1e21_V_per_m2": -2.43, "asymmetry": 0.25, "Vzz_axis": "towards a neighbouring O", "contact_hyperfine_field_T": null}, "Ru4": {"isomer_shift_mm_per_s": 0.09, "quadrupole_coupling_mm_per_s": -0.13, "Vzz_1e21_V_per_m2": -1.72, "asymmetry": 0.07, "Vzz_axis": "at 68° to its shortest bond (to O)", "contact_hyperfine_field_T": null}, "Ru5": {"isomer_shift_mm_per_s": -0.21, "quadrupole_coupling_mm_per_s": 1.45, "Vzz_1e21_V_per_m2": 18.7, "asymmetry": 0.18, "Vzz_axis": "at 42° to its shortest bond (to O)", "contact_hyperfine_field_T": null}, "Ru6": {"isomer_shift_mm_per_s": 0.05, "quadrupole_coupling_mm_per_s": -0.19, "Vzz_1e21_V_per_m2": -2.41, "asymmetry": 0.2, "Vzz_axis": "towards a neighbouring O", "contact_hyperfine_field_T": null}, "Ru7": {"isomer_shift_mm_per_s": 0.09, "quadrupole_coupling_mm_per_s": -0.13, "Vzz_1e21_V_per_m2": -1.68, "asymmetry": 0.12, "Vzz_axis": "at 67° to its shortest bond (to O)", "contact_hyperfine_field_T": null}, "Ru8": {"isomer_shift_mm_per_s": 0.03, "quadrupole_coupling_mm_per_s": -0.1, "Vzz_1e21_V_per_m2": -1.31, "asymmetry": 0.32, "Vzz_axis": "at 23° to its shortest bond (to O)", "contact_hyperfine_field_T": null}, "Ru9": {"isomer_shift_mm_per_s": 0.11, "quadrupole_coupling_mm_per_s": 0.23, "Vzz_1e21_V_per_m2": 2.91, "asymmetry": 0.75, "Vzz_axis": "at 59° to its shortest bond (to O)", "contact_hyperfine_field_T": null}, "Ru10": {"isomer_shift_mm_per_s": 0.05, "quadrupole_coupling_mm_per_s": -0.18, "Vzz_1e21_V_per_m2": -2.34, "asymmetry": 0.24, "Vzz_axis": "towards a neighbouring O", "contact_hyperfine_field_T": null}, "Ru11": {"isomer_shift_mm_per_s": -0.21, "quadrupole_coupling_mm_per_s": 1.45, "Vzz_1e21_V_per_m2": 18.7, "asymmetry": 0.17, "Vzz_axis": "at 42° to its shortest bond (to O)", "contact_hyperfine_field_T": null}}, "mean_isomer_shift_mm_per_s": -0.01}, "ground_state": {"method": "r²SCAN", "program": "dft", "energy_above_hull_meV_per_atom": 0, "magnetic_order": "ferrimagnetic"}, "notes_on_the_results": {"notes": ["At Ru1 the calculation gives a contact hyperfine field of size 38.7 T.", "At Ru2 the calculation gives a contact hyperfine field of size 24.5 T.", "At Ru3 the calculation gives a contact hyperfine field of size 47.0 T.", "At Ru4 the calculation gives a contact hyperfine field of size 38.7 T.", "At Ru5 the calculation gives a contact hyperfine field of size 24.6 T.", "At Ru6 the calculation gives a contact hyperfine field of size 47.1 T.", "At Ru7 the calculation gives a contact hyperfine field of size 38.8 T.", "At Ru8 the calculation gives a contact hyperfine field of size 47.2 T.", "At Ru9 the calculation gives a contact hyperfine field of size 34.9 T.", "At Ru10 the calculation gives a contact hyperfine field of size 47.0 T.", "At Ru11 the calculation gives a contact hyperfine field of size 24.7 T.", "By Löwdin's projections, Ru11's d orbitals hold 6.30 electrons, and dxy + dx²−y² − (dxz + dyz)/2 − dz² is +0.57, with z along the axis of Vzz; Ru2's d orbitals hold 6.30 electrons, and dxy + dx²−y² − (dxz + dyz)/2 − dz² is +0.57, with z along the axis of Vzz; Ru5's d orbitals hold 6.30 electrons, and dxy + dx²−y² − (dxz + dyz)/2 − dz² is +0.57, with z along the axis of Vzz. These counts move charge from anions to cations, so they compare only between sites with like neighbours, and to about 0.03 electron. A positive imbalance makes Vzz more positive, but uneven p orbitals, which aren't counted, often outweigh it.", "The remaining notes are on the crystal's structure and ground state.", "The ground state's band edges weren't searched for again with spin–orbit coupling, so its gap with that may be too wide.", "Without a U, the gap in r²SCAN of a compound with moments on an open d shell can be several times too narrow."]}, "run_times": {"this_property": ["r²SCAN single point with electric field gradients (80 atoms, 40 k-points, spin-polarised): 19 min on 16 vCPUs (Intel Xeon).", "r²SCAN single point (80 atoms, 40 k-points, spin-polarised): 9.0 min on 16 vCPUs (AMD EPYC).", "Together these used 7.6 vCPU-hours."]}}